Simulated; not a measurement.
{"series": "Crystals of M(C8H12)(C9H7) (C8H12 is CC1=C(C)C(C)=C1C; C9H7 is c1cc[c-]2cccc2c1)", "what_changes": "the metal M, or the crystal's form", "about": "These values are gathered from the members' own records, and the series may have further members that aren't given here. A pair of members is compared in the methods that have both. The methods disagree on it if two put it in opposite orders, each by more than any stated margin, and it's otherwise too close to tell if one is within that margin. Signs are counted likewise. A percentage is null where the mean size is within the margin. Agreement between methods doesn't show that they're right.", "quantities": [{"quantity": "the static energy of sublimation, in kJ/mol", "methods_and_checks": ["Plane-wave PAW DFT in VASP 6.6.1, at 520 eV, without spin–orbit coupling. rev-vdW-DF2 relaxed the crystal, with its cell and in its starting symmetry unless a mode at Γ proved clearly unstable, and the free molecule. r²SCAN-D4, r²SCAN+rVV10 and, in all but the dearest crystals, PBE0-D4 are single points on those structures. The compound is taken to stay this crystal and to evaporate whole: melting, other crystal forms, the loss of a ligand and decomposition weren't calculated, so a value doesn't show that it can be sublimed. In a check against measurements, rev-vdW-DF2 met our marks for enthalpies and temperatures, but missed our mark for changes between like compounds. They're mostly halides, carbonyls, cyclopentadienyls and β-diketonates, with no amide or alkoxide. Some vibrations, single points and gases' shapes were redone after its first scores. On 69 measured crystals the enthalpy's mean error was 13% in rev-vdW-DF2, 13% in r²SCAN-D4, 19% in r²SCAN+rVV10 and 11% in PBE0-D4, with biases of +8%, +3%, +17% and +3%. Part of that is the measurements', as two of one compound differ by 13% on average, in the 39 that have several. In rev-vdW-DF2 the change between 92 like pairs was off by 14 kJ/mol (81% of its mean size), with the right sign in 40 of the 53 changes of 10 kJ/mol or more. On 29, the kelvins at which a measured pressure is reached were off by 8%, 12%, 8% and 12%, in that order of methods, and the pressures by a mean 1.0, 1.6, 1.0 and 1.7 powers of ten. For the 16 metal-organics, hypothetical packings included, log10 of the calculated pressure over the measured one averaged +1.2, +1.9, +0.1 and +2.4, and 9 M(acac)3's entropies of sublimation were 12 to 20% too high, which r²SCAN+rVV10's high enthalpies offset. Hypothetical packings were off by 24% in 25 enthalpies and 15% in 6 temperatures, in rev-vdW-DF2. The worst temperature, ZrBr4's, was off by -44%."], "members": [{"member": "Co(C8H12)(C9H7) in P2_1, COD 4061163", "note": "Free Co(C8H12)(C9H7) has 1 mode under 15 cm⁻¹ in size. Unless it's only a group's turning, such a mode swings too far in the harmonic model, and each may overstate the pressure two to four times.", "rev-vdW-DF2": 104.3, "r²SCAN-D4": 96.1, "r²SCAN+rVV10": 110.3, "PBE0-D4": 94.7}, {"member": "Rh(C8H12)(C9H7) in P2_1, hypothetical, packed as its analogue in COD 4061163", "rev-vdW-DF2": 101.2, "r²SCAN-D4": 95.1, "r²SCAN+rVV10": 106.8, "PBE0-D4": 95.0}], "agreement": {"margin": 2.0, "all methods": {"on_each_member's_sign": {"agree": 2, "disagree": 0}, "on_each_pair's_order": {"agree": 0, "disagree": 0, "too_close_to_tell": 1}}, "r²SCAN-D4 against rev-vdW-DF2": {"on_each_member's_sign": {"agree": 2, "disagree": 0}, "on_each_pair's_order": {"agree": 0, "disagree": 0, "too_close_to_tell": 1}, "mean_difference": -7.15, "mean_absolute_difference_as_percent_of_the_mean_size": 7.0, "mean_absolute_difference_in_changes_between_members_as_percent_of_their_mean_size": 67.7}, "r²SCAN+rVV10 against rev-vdW-DF2": {"on_each_member's_sign": {"agree": 2, "disagree": 0}, "on_each_pair's_order": {"agree": 1, "disagree": 0}, "mean_difference": 5.8, "mean_absolute_difference_as_percent_of_the_mean_size": 5.6, "mean_absolute_difference_in_changes_between_members_as_percent_of_their_mean_size": 12.9}, "PBE0-D4 against rev-vdW-DF2": {"on_each_member's_sign": {"agree": 2, "disagree": 0}, "on_each_pair's_order": {"agree": 0, "disagree": 0, "too_close_to_tell": 1}, "mean_difference": -7.9, "mean_absolute_difference_as_percent_of_the_mean_size": 7.7, "mean_absolute_difference_in_changes_between_members_as_percent_of_their_mean_size": 109.7}}}, {"quantity": "the temperature at which the crystal's vapour pressure is 133 Pa, in K", "methods_and_checks": ["Plane-wave PAW DFT in VASP 6.6.1, at 520 eV, without spin–orbit coupling. rev-vdW-DF2 relaxed the crystal, with its cell and in its starting symmetry unless a mode at Γ proved clearly unstable, and the free molecule. r²SCAN-D4, r²SCAN+rVV10 and, in all but the dearest crystals, PBE0-D4 are single points on those structures. The compound is taken to stay this crystal and to evaporate whole: melting, other crystal forms, the loss of a ligand and decomposition weren't calculated, so a value doesn't show that it can be sublimed. Every method shares rev-vdW-DF2's harmonic vibrations. The crystal has no thermal expansion or disorder, which overstates the entropy of sublimation and the pressure. The gas is ideal, with one conformer and any mirror image. Above its melting point the real pressure is the liquid's, which is lower. In a check against measurements, rev-vdW-DF2 met our marks for enthalpies and temperatures, but missed our mark for changes between like compounds. They're mostly halides, carbonyls, cyclopentadienyls and β-diketonates, with no amide or alkoxide. Some vibrations, single points and gases' shapes were redone after its first scores. On 69 measured crystals the enthalpy's mean error was 13% in rev-vdW-DF2, 13% in r²SCAN-D4, 19% in r²SCAN+rVV10 and 11% in PBE0-D4, with biases of +8%, +3%, +17% and +3%. Part of that is the measurements', as two of one compound differ by 13% on average, in the 39 that have several. In rev-vdW-DF2 the change between 92 like pairs was off by 14 kJ/mol (81% of its mean size), with the right sign in 40 of the 53 changes of 10 kJ/mol or more. On 29, the kelvins at which a measured pressure is reached were off by 8%, 12%, 8% and 12%, in that order of methods, and the pressures by a mean 1.0, 1.6, 1.0 and 1.7 powers of ten. For the 16 metal-organics, hypothetical packings included, log10 of the calculated pressure over the measured one averaged +1.2, +1.9, +0.1 and +2.4, and 9 M(acac)3's entropies of sublimation were 12 to 20% too high, which r²SCAN+rVV10's high enthalpies offset. Hypothetical packings were off by 24% in 25 enthalpies and 15% in 6 temperatures, in rev-vdW-DF2. The worst temperature, ZrBr4's, was off by -44%."], "members": [{"member": "Co(C8H12)(C9H7) in P2_1, COD 4061163", "note": "Free Co(C8H12)(C9H7) has 1 mode under 15 cm⁻¹ in size. Unless it's only a group's turning, such a mode swings too far in the harmonic model, and each may overstate the pressure two to four times.", "rev-vdW-DF2": 354.0, "r²SCAN-D4": 324.0, "r²SCAN+rVV10": 376.0, "PBE0-D4": 319.0}, {"member": "Rh(C8H12)(C9H7) in P2_1, hypothetical, packed as its analogue in COD 4061163", "rev-vdW-DF2": 348.0, "r²SCAN-D4": 326.0, "r²SCAN+rVV10": 369.0, "PBE0-D4": 325.0}], "agreement": {"margin": 5.0, "all methods": {"on_each_member's_sign": {"agree": 2, "disagree": 0}, "on_each_pair's_order": {"agree": 0, "disagree": 1}}, "r²SCAN-D4 against rev-vdW-DF2": {"on_each_member's_sign": {"agree": 2, "disagree": 0}, "on_each_pair's_order": {"agree": 0, "disagree": 0, "too_close_to_tell": 1}, "mean_difference": -26.0, "mean_absolute_difference_as_percent_of_the_mean_size": 7.4, "mean_absolute_difference_in_changes_between_members_as_percent_of_their_mean_size": 133.3}, "r²SCAN+rVV10 against rev-vdW-DF2": {"on_each_member's_sign": {"agree": 2, "disagree": 0}, "on_each_pair's_order": {"agree": 1, "disagree": 0}, "mean_difference": 21.5, "mean_absolute_difference_as_percent_of_the_mean_size": 6.1, "mean_absolute_difference_in_changes_between_members_as_percent_of_their_mean_size": 16.7}, "PBE0-D4 against rev-vdW-DF2": {"on_each_member's_sign": {"agree": 2, "disagree": 0}, "on_each_pair's_order": {"agree": 0, "disagree": 1}, "mean_difference": -29.0, "mean_absolute_difference_as_percent_of_the_mean_size": 8.3, "mean_absolute_difference_in_changes_between_members_as_percent_of_their_mean_size": 200.0}}}]}